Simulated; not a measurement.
{"formula": "BaTi2F10", "space_group": "C2/c", "property": "lattice thermal conductivity", "of": {"temperature_K": 300}, "method": {"name": "the phonons' Boltzmann equation with three-phonon, four-phonon and isotope scattering, and wave-like tunnelling between branches, on forces from r²SCAN", "program": "The DFT code, phono3py 4.13 and FourPhonon 1.3, with our own scripts for the force constants", "known_error": "In our test of r²SCAN near 300 K on 7 crystals with such strongly damped phonons, it was typically a factor of 1.4 from the measured value, and mostly too low."}, "notes": ["The crystal is taken as perfectly ordered, and any mixing of its elements on one kind of site, as in a solid solution, would usually lower the conductivity, and greatly if their masses differ widely.", "The conductivity is a mean over directions, for the perfect lattice as it is at 0 K, whether or not that survives to this temperature.", "The force constants were fitted to the forces in 70 randomly displaced supercells, with Born charges found by perturbation theory with r²SCAN.", "The strongest bonds set the cubic forces' share, which says little of a loosely held atom.", "The carriers' medians are weighted by the heat that each mode carries, and that of the free path needn't be the product of the other two. These medians follow whichever modes still carry the heat, so more scattering can raise them.", "Branches are counted from the lowest at each wavevector.", "The phonons' mesh has 210 wavevectors, and a listed mode's share of the heat is that of all its equivalent wavevectors together. The modes nearest Γ also stand for the longer waves that the mesh misses, so their shares, and those of the lowest frequencies, depend on the mesh. The four-phonon rates are sampled at random, so the lifetime and share of a mode that is scattered mostly that way can be far off.", "Tunnelling between branches is in the conductivity, and is left out of the shares of the heat and of the medians.", "An element's sites are numbered in the order in which the structure lists them.", "Wavevectors q are in the reciprocal axes of the conventional cell.", "The remaining notes are on the crystal's structure and ground state.", "The gap of a halide in r²SCAN is typically 25 to 35% too narrow, by our tests."], "caution": "Some of these results are doubtful; see the notes after them.", "values": {"conductivity_W_per_m_K": 1.2, "conductivity_by_axis_W_per_m_K": {"a": 1.4, "b": 0.85, "c": 1.4}, "principal_conductivities_W_per_m_K": [0.85, 1.1, 1.6], "isotopically_pure_conductivity_W_per_m_K": 1.2, "conductivity_in_100_nm_grains_W_per_m_K": 1.1, "conductivity_by_axis_within_one_100_nm_grain_W_per_m_K": {"a": 1.3, "b": 0.78, "c": 1.4}, "frequency_below_which_heat_is_carried_in_100_nm_grains_cm-1": {"50%": 49, "90%": 453}, "percent_of_heat_by_the_lowest_three_branches_in_100_nm_grains": 55, "lattice_thermal_diffusivity_mm2_per_s": 0.48, "isochoric_heat_capacity_MJ_per_m3_K": 2.47, "heat_carriers": {"median_free_path_nm": 5.2, "median_speed_km_per_s": 2.1, "median_lifetime_ps": 2.1, "percent_of_heat_capacity_that_carries_half_the_heat": 0.94}, "frequency_below_which_heat_is_carried_cm-1": {"50%": 46, "90%": 416}, "percent_of_heat_by_frequency_cm-1": {"0 to 100": 73, "100 to 200": 8, "200 to 300": 4, "300 to 400": 4, "400 to 500": 3, "500 to 600": 3, "over 600": 5}, "percent_of_heat_by_branch": {"1": 21, "2": 25, "3": 13, "4": 4, "5": 3, "6": 2, "7 to 78": 32}, "modes_that_carry_the_most_heat": [{"branch": 2, "at": "q = (1/7, 0, 0)", "equivalent_wavevectors": 2, "frequency_cm-1": 23, "speed_km_per_s": 4.7, "lifetime_ps": 7.3, "percent_of_heat": 4.8}, {"branch": 3, "at": "q = (0, 1/3, 0)", "equivalent_wavevectors": 2, "frequency_cm-1": 35, "speed_km_per_s": 4.4, "lifetime_ps": 7.2, "percent_of_heat": 3.8}, {"branch": 3, "at": "q = (0, 0, 1/5)", "equivalent_wavevectors": 2, "frequency_cm-1": 34, "speed_km_per_s": 4.9, "lifetime_ps": 5.0, "percent_of_heat": 3.5}, {"branch": 2, "at": "q = (0, 0, 1/5)", "equivalent_wavevectors": 2, "frequency_cm-1": 28, "speed_km_per_s": 3.9, "lifetime_ps": 6.7, "percent_of_heat": 3.0}, {"branch": 2, "at": "q = (0, 1/3, 0)", "equivalent_wavevectors": 2, "frequency_cm-1": 20, "speed_km_per_s": 2.5, "lifetime_ps": 15, "percent_of_heat": 2.5}, {"branch": 2, "at": "q = (0, 1/3, 1/5)", "equivalent_wavevectors": 4, "frequency_cm-1": 33, "speed_km_per_s": 2.9, "lifetime_ps": 4.4, "percent_of_heat": 1.9}, {"branch": 1, "at": "q = (0, 1/3, 1/5)", "equivalent_wavevectors": 4, "frequency_cm-1": 23, "speed_km_per_s": 1.9, "lifetime_ps": 9.4, "percent_of_heat": 1.8}, {"branch": 1, "at": "q = (1/7, 0, 0)", "equivalent_wavevectors": 2, "frequency_cm-1": 19, "speed_km_per_s": 2.4, "lifetime_ps": 9.9, "percent_of_heat": 1.6}], "heat_capacity_weighted_anharmonic_linewidth_percent_of_frequency": 6.4, "cubic_forces_at_classical_thermal_displacements_percent_of_harmonic": 16, "four_phonon_percent_of_heat_carrying_phonons_scattering": 19, "tunnelling_percent_of_conductivity": 40}, "structure": {"cell": {"a": 6.016, "b": 14.763, "c": 8.387, "beta": 107.08}, "sites": [["Ba", "4e", 0, 0.0763, 0.25], ["Ti", "8f", 0.1936, 0.343, 0.1061], ["F", "4e", 0, 0.294, 0.25], ["F", "4e", 0, 0.8026, 0.25], ["F", "8f", 0.0814, 0.3607, 0.552], ["F", "8f", 0.1621, 0.208, 0.0757], ["F", "8f", 0.1835, 0.059, 0.9854], ["F", "8f", 0.2258, 0.4294, 0.2674]], "relaxed_in": "r²SCAN", "starting_structure": "a guess, made by putting other elements into another crystal's structure, and relaxing or resizing it with learned potentials"}, "ground_state": {"method": "r²SCAN", "program": "dft", "energy_above_hull_meV_per_atom": 32, "magnetic_order": "none"}, "notes_on_the_results": {"notes": ["The direction of the lowest principal value lies along b.", "The conductivity would be 16% higher without four-phonon scattering, and unchanged in the relaxation-time approximation.", "Our own correction for the longest sound waves, which phono3py's mesh samples poorly, gives 9% of the conductivity.", "The grains' walls are taken to scatter every phonon. The conductivity in grains includes 0.48 W/(m K) of tunnelling, which was calculated again with the walls' scattering added to the modes' widths. The values by axis within one grain include tunnelling.", "Tunnelling isn't calculated again for the mean values without four-phonon scattering and with one isotope of each element, but is held at 0.48 W/(m K).", "By the fitted force constants, the lowest optical mode at Γ is 49 cm⁻¹, with 89% of its kinetic energy on F (40% on F6 and 21% on F2) and 10% on Ti; and the lowest mode of the waves that double the cell, at q = (1/2, 1/2, 1/2), is 34 cm⁻¹, with 61% of its kinetic energy on F (19% on F6 and 15% on F3), 22% on Ba and 17% on Ti. Under 40 cm⁻¹ the fit can be off by tens of cm⁻¹, and can hide a weak instability. A mode can be low because its atoms are heavy, so these shares needn't show which atom is held most loosely.", "At 300 K its phonons are strongly damped. Heat then also shifts their frequencies, which is left out, and can change the value by a third or more.", "A separate calculation of its harmonic spectrum, by frozen waves, found no imaginary mode at its own wavevectors."]}, "run_times": {"this_property": ["Drawing of randomly displaced supercells: 3 s on 4 vCPUs (AMD EPYC).", "r²SCAN single point, 68 runs: from 7 s (130 atoms, 1 k-point) to 26 s (130 atoms, 6 k-points) on 16 vCPUs (AMD EPYC), summing to 16 min.", "r²SCAN single point, 6 runs (78 atoms, 2 k-points): 13 to 16 s each on 4 vCPUs (AMD EPYC), summing to 88 s.", "r²SCAN DFPT permittivity and Born charges with their ground state (26 atoms, 40 k-points, further k-points of its own for the field's response): 17 s on 16 vCPUs (AMD EPYC).", "phono3py and FourPhonon, phonon Boltzmann transport with three-phonon scattering and randomly sampled four-phonon processes, after a fit of force constants to given forces (26 atoms, 210 three-phonon q-points): 7.8 min on 16 vCPUs (Intel Xeon).", "Together these used 6.4 vCPU-hours."]}}